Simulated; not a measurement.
{"fragment": "OH", "formula": "HO", "covered_by": "Si*, 14 in the cell, or 13.4 a nm²", "face": "δ-Ni₂Si(100)", "about": "Part of a network of reactions for the thermal atomic layer deposition of Ni2Si on itself. The slab was cut from the crystal at rev-vdW-DF2's lattice (a = 5.016, b = 3.715, c = 7.040 Å), and is 6.9 Å thick, with its lowest 44% of atoms held and Ni outermost. In rev-vdW-DF2 it had the lowest surface energy, by only 1 to 3%, of 57 endings of 9 low-index faces that aren't polar, each in its smallest cell, at chemical potentials midway between those of the film's equilibria with its two neighbouring solids. In rev-vdW-DF2's tests of this slab with Cl, CO and an adatom, a finer k-mesh than the energies' moved an energy of adsorption by up to 0.007 eV (0.5%), a wider cell (where the site was the same) by 0.009 eV (0.7%), and more held layers by 0.07 eV (5.0%), where the percentages are of those energies' mean size. The film is taken to be this form of the crystal, though it may grow in another, or be amorphous.", "method": "Plane-wave PAW DFT in our DFT code. rev-vdW-DF2 made the structures and vibrations, from starts that learned potentials proposed, and r²SCAN+rVV10, optB88-vdW and RPBE are single points on those structures. optB88-vdW is close kin to rev-vdW-DF2, so their agreement shows little. RPBE has no dispersion, so it binds large fragments too weakly, to the slab and to each other. A star marks what is adsorbed. Energies are electronic, with no zero-point energy unless they say so. PET-MAD ran with D3 dispersion. The slab is Ni48Si24, with its lowest 32 atoms held, in a cell of 1.05 nm² by 25 Å, with a dipole correction. Its k-mesh is 2×2 shifted for structures and 3×3 for energies, which are extrapolated from a Gaussian smearing of 0.2 eV. Each energy had a search for lower electronic states. rev-vdW-DF2's also tested for a magnet, and the other methods have spin only where it found one. In a bond or a structure the slab's atoms are marked (s) and the layer's (l), and z is from the slab's highest atom under the layer alone. Atoms count as bonded within 1.22 times the sum of their covalent radii plus 0.1 Å, and hollows of different stacking aren't told apart. Wavenumbers are with the slab held still, so by the reduced mass the stretch of a bond to one of its atoms is too low, by up to about half where that atom is much the lighter. The layer is held still too, so the stretch of a heavy atom's bond to one of its light atoms can be several times too low. The layer serves as the surface. Its atoms stay near their places in the lowest arrangement found in which all touch the slab, and none of the slab's moves by over about 1.8 Å. Each energy is taken against that layer alone. Whatever the equation names is added to the whole layer. Whether such a layer would form, or last at a process's temperature, isn't tested here.", "the_layer_alone_in_rev-vdW-DF2": {"copies_by_their_bonds": {"Si to 2 Ni": 4, "Si to 3 Ni and 2 Si": 4, "Si to 2 Ni and 1 Si": 2, "Si to 3 Ni and 1 Si": 2, "Si to 1 Ni": 2}, "contacts_of_bonding_length_between_copies": {"Si–Si": 18}}, "known_errors": ["Against 9 binding energies of H, O and small molecules on Ru, Rh and Ir, derived from measurements, the mean absolute error was 0.33 eV (29% of the mean size) in rev-vdW-DF2, 0.49 (43%) in r²SCAN+rVV10, 0.33 (29%) in optB88-vdW and 0.29 (25%) in RPBE. In rev-vdW-DF2, all of them were too strong. RPBE's error is mostly that of NH₃ and two alkanes, which it binds too weakly or not at all. In rev-vdW-DF2, 7 differences between them of over 0.2 eV (0.61 on average) were 25% off, and 100% had the right sign. So rev-vdW-DF2 missed our pass mark (0.2 eV and 25%, with differences under 50% off and 85% right in sign). Trends between faces are barely tested. No measured case had a halogen, a precursor or a large ligand, or was on Mo or a compound.", "That check is of clean faces. Among spectators only two values were checked, water's binding among O on Ru and CO's barrier to burning among O on Rh (with 0.44 of a layer, against the measured 0.5), and the mean absolute error was 0.18 eV (20% of the mean size) in rev-vdW-DF2, 0.33 (37%) in r²SCAN+rVV10, 0.18 (21%) in optB88-vdW and 0.27 (30%) in RPBE. These are too few for a pass.", "A lower arrangement may exist. A fragment that is no step's reactant has seldom had such a start.", "Of 161 random states and tops on covered faces, a search twice as long from another seed found one lower by over 0.1 eV for 29 (18%), by 1.12 eV at most, and only a higher one for 25. It found one for 1 of the 2 that had none.", "In 14 random cases with no spin in the narrower cells, VASP's r²SCAN+rVV10 gave the saddles' heights over their two ends within 0.008 eV of this program's on average (1.0% of their mean size), and 0.04 eV at worst."], "search": "The learned potential PET-MAD relaxed 32 starts, and then 16 changes to the lowest. Another learned potential relaxed the lowest again, with more starts. DFT relaxed 2 of the proposed structures.", "reaction": "H2O(g) → OH* + 0.5 H2(g)", "its_energy_eV": {"covered": {"rev-vdW-DF2": -1.49, "r²SCAN+rVV10": -1.82, "optB88-vdW": -1.51, "RPBE": -1.24, "range": "0.58 eV, 38% of their mean size (0.33 eV without RPBE)", "signs": "agree"}, "clean": {"rev-vdW-DF2": -0.66, "r²SCAN+rVV10": -0.8, "optB88-vdW": -0.7, "RPBE": -0.26}}, "rise_from_the_clean_face_eV": {"rev-vdW-DF2": -0.83, "r²SCAN+rVV10": -1.03, "optB88-vdW": -0.81, "RPBE": -0.98, "range": "0.22 eV, 24% of their mean size (0.22 eV without RPBE)", "signs": "agree"}, "in_rev-vdW-DF2": {"bonded": "O to 1 Si", "bonded_on_the_clean_face": "O to 1 Ni and 1 Si", "bonds_to_the_slab_Å": {"O1–Si(l)": [1.65]}, "own_bonds_Å": {"O1–H2": 0.98}, "bader_charge_e": -0.82, "bader_charges_e": {"O1": -1.38, "H2": 0.56}, "work_function_eV": {"the_layer_alone": 4.92, "with_it": 4.86}, "structure_Å": "O1 0.00 0.00 3.00; H2 0.74 -0.64 3.04; Si(l) -0.64 0.30 1.51"}, "notes_on_the_results": {"doubts": ["OH* moves an atom of the slab or the layer by 0.83 Å, so it doesn't simply lie on the face as that was cut."]}, "run_times": ["a search for a fragment's layers with the learned potential PET-MAD (97 atoms): 3,870 s on 16 vCPUs (AMD EPYC).", "anneals by molecular dynamics, and relaxations with a learned potential, and not DFT (86 atoms): 100 s on one shared H100.", "relaxations with a learned potential, and not DFT, 2 runs (86 to 88 atoms): 1 to 10 s each on one shared H100.", "rev-vdW-DF2 relaxation of a slab in our DFT code, 7 runs (86 to 88 atoms): 56 to 118 s each on 16 vCPUs (AMD EPYC, Intel Xeon).", "rev-vdW-DF2 single point on a slab in our DFT code, with a search for lower electronic states, 4 runs (86 to 88 atoms): 45 to 583 s each on 16 vCPUs (AMD EPYC, Intel Xeon).", "a search for a fragment's poses with the learned potential PET-MAD (88 atoms): 176 s on 16 vCPUs (Intel Xeon).", "r²SCAN+rVV10 single point on a slab in our DFT code, with a search for lower electronic states, 2 runs (86 to 88 atoms): 115 to 368 s each on 16 vCPUs (AMD EPYC, Intel Xeon).", "optB88-vdW single point on a slab in our DFT code, with a search for lower electronic states, 2 runs (86 to 88 atoms): 66 to 188 s each on 16 vCPUs (Intel Xeon).", "RPBE single point on a slab in our DFT code, with a search for lower electronic states, 2 runs (86 to 88 atoms): 54 to 58 s each on 16 vCPUs (AMD EPYC, Intel Xeon).", "rev-vdW-DF2 force constants of an adsorbate by finite differences in our DFT code (88 atoms): 266 s on 16 vCPUs (AMD EPYC)."]}